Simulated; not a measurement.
{"formula": "Sr2CmMoO6", "space_group": "P2_1/c", "property": "magnetic ordering temperature, exchange couplings and magnons", "method": {"name": "r²SCAN+U (U = 2.7 eV on Mo) fit to collinear orders' energies, with a classical Monte Carlo", "program": "The DFT code and UppASD 6.0.2", "known_error": "On oxides and fluorides with a U it was mostly too low, and came within a quarter of the measured ordering temperature for 7 of 9 in our first test but only 1 of 11 in a second, where it gave 0.1 to 2 times the measured one, and it was far too high for a ferromagnetic iodide."}, "notes": ["The couplings are from the energies of collinear orders, with the relaxed crystal held. 25 runs were made, in cells of up to 40 atoms. The k-meshes have 16 to 36 points.", "The Curie–Weiss temperature is much rougher than an ordering temperature, and can have the wrong sign where couplings compete.", "With a U the couplings and magnons may still be too strong. Classical spins order too low, which can hide that in the temperature.", "The remaining notes are on the crystal's structure and ground state.", "Nearly all the compounds of Cm from which the hull is built are copies of like elements' compounds, so a missing competing phase is likelier than usual.", "The gap in r²SCAN+U may be too narrow, but a U on Mo or W can also open a gap in a crystal that is really a metal.", "r²SCAN+U can choose the wrong magnetic order, or give one to a crystal that really has none."], "caution": "Some of these results are doubtful; see the notes after them.", "values": {"neel_temperature_K": null}, "structure": {"cell": {"a": 5.875, "b": 5.995, "c": 10.053, "beta": 125.32}, "sites": [["Sr", "4e", 0.267, 0.0416, 0.7503], ["Cm", "2a", 0, 0, 0], ["Mo", "2d", 0.5, 0, 0.5], ["O", "4e", 0.1841, 0.0267, 0.2768], ["O", "4e", 0.2788, 0.6984, 0.0481], ["O", "4e", 0.3599, 0.2298, 0.0541]], "relaxed_in": "r²SCAN+U (U = 2.7 eV on Mo)", "starting_structure": "a guess, made by putting other elements into another crystal's structure, with its cell estimated from like compounds, by learned potentials and a fit to DFT's volumes"}, "ground_state": {"method": "r²SCAN+U", "program": "dft", "energy_above_hull_meV_per_atom": 24, "magnetic_order": "antiferromagnetic"}, "notes_on_the_results": {"notes": ["Because of the f moments of Cm, none of the figures below is given as a value.", "They are fitted to E = −Σ J e·e over pairs of unit vectors, so a positive J favours parallel spins. There are 15 couplings, out to 8.2 Å, which take in those of longer bonds. Of the couplings, 7 are too small to tell from none, and taken as none. The fit has no separate term for 2 bonds within that reach, the shortest at 7.19 Å, so their couplings are either missing or taken in by others. The fit misses the energies by 0.16 meV per spin, where those energies span 23 meV per spin. The spins are Cm 7.0 and Mo 1.0 μB, by the orders' net moments. Spin–orbit coupling is left out, and the functional describes the f moments of Cm badly, so what follows may be far from the truth.", "The chief couplings in meV, each with the first atom's number of such neighbours and how their spins lie: Cm–Mo +3.88 (2 at 4.10 Å, parallel), −4.45 (2 at 4.20 Å, opposed), −2.97 (2 at 4.20 Å, opposed); Mo–Mo +0.29 (4 at 5.85 Å, opposed), −0.96 (2 at 5.87 Å, parallel), −2.09 (2 at 5.99 Å, parallel), −0.28 (2 at 8.20 Å, parallel); Cm–Cm +0.34 (2 at 8.20 Å, parallel).", "All of one atom's couplings add up to: Cm +23.3, Mo +14.8 meV. In such a sum each counts as positive where it favours this order. In the model, parallel spins lie 14 meV per spin above this order, with the structure held.", "In the model this order is stable against every small turn, so no spiral, canting or other order lies lower.", "In a classical Monte Carlo (UppASD) it orders at 49 K, against 75 K in mean field. The Curie–Weiss temperature is −5.5 K for these classical spins.", "Magnons, by UppASD's linear spin-wave theory without anisotropy: their band is 41 meV wide, and long waves travel at 2.3 km/s in the fastest direction and 1.5 in the slowest.", "With the same couplings, quantum spins that all had one S would have mean-field and Curie–Weiss temperatures (S + 1)/S times as large as these classical ones. But the model's moments differ in size, and if the real spins do too, no such factor holds."]}, "run_times": {"this_property": ["r²SCAN+U single point, 23 runs (spin-polarised): from 29 s to 1.7 min (both of those: 40 atoms, 16 k-points) on 16 vCPUs, summing to 26 min.", "r²SCAN+U single point, 2 runs (20 atoms, 36 k-points, spin-polarised): 2.0 min each on 4 vCPUs (Intel Xeon).", "UppASD, classical Heisenberg Monte Carlo temperature scan with the model's ground state and spin waves (4 spins and 24 couplings per cell, supercells of some thousands of spins): 14 s on 16 vCPUs (Intel Xeon).", "Together these used 7.4 vCPU-hours."]}}